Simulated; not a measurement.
{"formula": "Sc2Pd3Cu4", "space_group": "C2/m", "property": "Bader charges", "method": {"name": "r²SCAN, with Bader's analysis of the density", "program": "our DFT code", "known_error": "In our tests on over 100 crystals, our DFT code's and VASP's mean charges of an element differed by 0.01 e in the median, and by about 0.3 e at most, in perchlorates, where our DFT code's match a calculation with all the electrons."}, "notes": ["Sites are numbered by element in the order of the structure's list, and are given only where an element's atoms differ by 0.05 e or more.", "A Bader charge is not an oxidation state: in a salt it's usually smaller, and in an alloy it also counts how the atoms share the space.", "Our own script averages the atoms' charges, and gives any maximum of the density on a bond between two like atoms of a non-metal or metalloid to those atoms.", "Electrons between the atoms, as in an electride, count as an atom's unless the density has a maximum there."], "values": {"mean_charges_e": {"Sc": 1.6, "Pd": -0.77, "Cu": -0.22}, "charges_of_unlike_sites_e": {"Pd1": -0.89, "Pd2": -0.71, "Cu1": -0.14, "Cu2": -0.31}, "mean_basin_volumes_Å3": {"Sc": 9.9, "Pd": 18.4, "Cu": 13.9}}, "structure": {"cell": {"a": 8.939, "b": 3.815, "c": 8.208, "beta": 111.35}, "sites": [["Sc", "4i", 0.3334, 0, 0.7734], ["Pd", "2a", 0, 0, 0], ["Pd", "4i", 0.3383, 0, 0.4398], ["Cu", "4i", 0.0059, 0, 0.6676], ["Cu", "4i", 0.3318, 0, 0.107]], "relaxed_in": "r²SCAN", "starting_structure": "a calculated one from the Alexandria database"}, "ground_state": {"method": "r²SCAN", "program": "our DFT code", "energy_above_hull_meV_per_atom": 82, "magnetic_order": "none"}, "run_times": {"this_property": ["Our DFT code, r²SCAN single point with Bader charges (9 atoms, 675 k-points): 12 s on 16 vCPUs (AMD EPYC)."]}}